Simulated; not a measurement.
{"step": "CH* → C* + H*", "covered_by": "Si*, 14 in the cell, or 13.4 a nm²", "face": "δ-Ni₂Si(100)", "about": "Part of a network of reactions for the thermal atomic layer deposition of Ni2Si on itself. The slab was cut from the crystal at rev-vdW-DF2's lattice (a = 5.016, b = 3.715, c = 7.040 Å), and is 6.9 Å thick, with its lowest 44% of atoms held and Ni outermost. In rev-vdW-DF2 it had the lowest surface energy, by only 1 to 3%, of 57 endings of 9 low-index faces that aren't polar, each in its smallest cell, at chemical potentials midway between those of the film's equilibria with its two neighbouring solids. In rev-vdW-DF2's tests of this slab with Cl, CO and an adatom, a finer k-mesh than the energies' moved an energy of adsorption by up to 0.007 eV (0.5%), a wider cell (where the site was the same) by 0.009 eV (0.7%), and more held layers by 0.07 eV (5.0%), where the percentages are of those energies' mean size. The film is taken to be this form of the crystal, though it may grow in another, or be amorphous.", "method": "Plane-wave PAW DFT in our DFT code. rev-vdW-DF2 made the structures and vibrations, from starts that learned potentials proposed, and r²SCAN+rVV10, optB88-vdW and RPBE are single points on those structures. optB88-vdW is close kin to rev-vdW-DF2, so their agreement shows little. RPBE has no dispersion, so it binds large fragments too weakly, to the slab and to each other. A star marks what is adsorbed. Energies are electronic, with no zero-point energy unless they say so. PET-MAD ran with D3 dispersion. The slab is Ni48Si24, with its lowest 32 atoms held, in a cell of 1.05 nm² by 22.5 Å, with a dipole correction. Its k-mesh is 2×2 shifted for structures and 3×3 for energies, which are extrapolated from a Gaussian smearing of 0.2 eV. Each energy had a search for lower electronic states. rev-vdW-DF2's also tested for a magnet, and the other methods have spin only where it found one. In a bond or a structure the slab's atoms are marked (s) and the layer's (l), and z is from the slab's highest atom under the layer alone. Atoms count as bonded within 1.22 times the sum of their covalent radii plus 0.1 Å, and hollows of different stacking aren't told apart. Wavenumbers are with the slab held still, so by the reduced mass the stretch of a bond to one of its atoms is too low, by up to about half where that atom is much the lighter. The layer is held still too, so the stretch of a heavy atom's bond to one of its light atoms can be several times too low. The layer serves as the surface. Its atoms stay near their places in the lowest arrangement found in which all touch the slab, and none of the slab's moves by over about 1.8 Å. Each energy is taken against that layer alone. Whatever the equation names is added to the whole layer. Whether such a layer would form, or last at a process's temperature, isn't tested here. Each reactant and product is at its lowest found, in a cell of its own with the whole layer.", "the_layer_alone_in_rev-vdW-DF2": {"copies_by_their_bonds": {"Si to 2 Ni": 4, "Si to 3 Ni and 2 Si": 4, "Si to 2 Ni and 1 Si": 2, "Si to 3 Ni and 1 Si": 2, "Si to 1 Ni": 2}, "contacts_of_bonding_length_between_copies": {"Si–Si": 18}}, "search": "The learned potential PET-MAD began 18 scans and 40 guesses with the bonds half made, and refined the lowest. DFT tried 1 of its lowest paths, and a lower one may exist. Moves between sites are taken to be faster than the step.", "known_errors": ["Against 15 barriers of small molecules on Ru, Rh, Ir and NiAl, derived from measurements (three are those of functionals that match molecular beams, one of them RPBE), the mean absolute error was 0.41 eV (46% of the mean size) in rev-vdW-DF2, 0.50 (55%) in r²SCAN+rVV10, 0.35 (39%) in optB88-vdW and 0.16 (18%) in RPBE. On average rev-vdW-DF2 put the 7 from the gas 0.56 eV (77%) too low, the 5 splittings on the surface 0.29 eV (31%) too low and the 3 recombinations 0.28 eV (22%) too high. In rev-vdW-DF2, 29 differences between them of over 0.2 eV (0.87 on average) were 58% off, and 86% had the right sign. So rev-vdW-DF2 missed our pass mark (0.2 eV and 25%, with differences under 50% off and 85% right in sign). RPBE met it. Trends between faces are barely tested. No measured case had a halogen, a precursor or a large ligand, or was on Mo or a silicide.", "That check is of clean faces. Among spectators only two values were checked, water's binding among O on Ru and CO's barrier to burning among O on Rh (with 0.44 of a layer, against the measured 0.5), and the mean absolute error was 0.18 eV (20% of the mean size) in rev-vdW-DF2, 0.33 (37%) in r²SCAN+rVV10, 0.18 (21%) in optB88-vdW and 0.27 (30%) in RPBE. These are too few for a pass.", "A lower arrangement may exist. A fragment that is no step's reactant has seldom had such a start.", "Of 161 random states and tops on covered faces, a search twice as long from another seed found one lower by over 0.1 eV for 29 (18%), by 1.12 eV at most, and only a higher one for 25. It found one for 1 of the 2 that had none.", "In 14 random cases with no spin in the narrower cells, VASP's r²SCAN+rVV10 gave the saddles' heights over their two ends within 0.008 eV of this program's on average (1.0% of their mean size), and 0.04 eV at worst."], "outcome": "The top is a saddle that was converged on DFT's forces, with a negative curvature along its mode. DFT relaxations from its two sides gave the structures before and after it. Those could stop at 0.05 eV/Å, so either may be a shelf and no true minimum.", "top_above_the_reactants_eV": {"covered": {"rev-vdW-DF2": 1.9, "r²SCAN+rVV10": 1.92, "optB88-vdW": 1.93, "RPBE": 1.98, "range": "0.08 eV, 4% of their mean size (0.03 eV without RPBE)"}, "clean": {"rev-vdW-DF2": 1.14, "r²SCAN+rVV10": 1.11, "optB88-vdW": 1.27, "RPBE": 1.18}}, "top_above_the_products_eV": {"covered": {"rev-vdW-DF2": 1.37, "r²SCAN+rVV10": 1.64, "optB88-vdW": 1.37, "RPBE": 1.43, "range": "0.27 eV, 19% of their mean size (0.27 eV without RPBE)"}, "clean": {"rev-vdW-DF2": 0.48, "r²SCAN+rVV10": 0.51, "optB88-vdW": 0.47, "RPBE": 0.53}}, "reaction_energy_eV": {"covered": {"rev-vdW-DF2": 0.53, "r²SCAN+rVV10": 0.29, "optB88-vdW": 0.55, "RPBE": 0.54, "range": "0.26 eV, 54% of their mean size (0.26 eV without RPBE)", "signs": "agree"}, "clean": {"rev-vdW-DF2": 0.66, "r²SCAN+rVV10": 0.6, "optB88-vdW": 0.8, "RPBE": 0.64}}, "rise_of_the_top_from_the_clean_face_eV": {"rev-vdW-DF2": -0.07, "r²SCAN+rVV10": -0.13, "optB88-vdW": -0.18, "RPBE": -0.12, "range": "0.11 eV, 88% of their mean size (0.11 eV without RPBE)", "signs": "agree"}, "rates": {"about": "By transition-state theory, at kT/h over the highest in free energy of the top and the two sides, with no tunnelling, diffusion or count of equivalent paths. Where two fragments meet, a constant is per site, and is to be multiplied by both coverages. The adsorbate's atoms vibrate harmonically on a rigid slab, with imaginary modes and those under 50 cm⁻¹ raised to that, which understates the entropy of what is loosely bound. They leave out the layer's own vibrations and the entropy of its arrangements.", "°C": [200, 300, 400], "forward": {"rev-vdW-DF2_zero_point_change_to_the_top_eV": -0.14, "rev-vdW-DF2_prefactor_over_the_top_at_300_°C_per_s": "1.2e+13", "log10_rate_constant_per_s": {"rev-vdW-DF2": [-5.8, -2.4, -0.1], "r²SCAN+rVV10": [-6.0, -2.6, -0.2], "optB88-vdW": [-6.0, -2.6, -0.2], "RPBE": [-6.6, -3.1, -0.6], "range": [0.8, 0.7, 0.5], "range_without_RPBE": [0.2, 0.2, 0.1]}}, "backward": {"rev-vdW-DF2_zero_point_change_to_the_top_eV": -0.07, "rev-vdW-DF2_prefactor_over_the_top_at_300_°C_per_s": "1.0e+13", "log10_rate_constant_per_s": {"rev-vdW-DF2": [-1.0, 1.5, 3.3], "r²SCAN+rVV10": [-3.8, -0.8, 1.3], "optB88-vdW": [-1.0, 1.5, 3.3], "RPBE": [-1.6, 1.0, 2.8], "range": [2.8, 2.3, 2.0], "range_without_RPBE": [2.8, 2.3, 2.0]}}}, "in_rev-vdW-DF2": {"apart": {"CH*": "C to 3 Si", "C*": "C to 3 Si", "H*": "H to 1 Si"}, "along_the_path": {"before": {"eV_against_the_top_on_the_structures_mesh": -1.9, "parting_C1–H2_Å": 1.1, "bonded": "C to 3 Si"}, "top": {"eV_against_the_top_on_the_structures_mesh": 0.0, "parting_C1–H2_Å": 1.62, "bonded": "C to 3 Si; H to 1 Si"}, "after": {"eV_against_the_top_on_the_structures_mesh": -1.29, "parting_C1–H2_Å": 2.8, "bonded": "C to 3 Si; H to 1 Si"}}, "at_the_top": {"bonds_to_the_slab_Å": {"C1–Si(l)": [1.84, 1.85, 1.86], "H2–Si(l)": [1.62]}, "bader_charge_e": -2.34, "bader_charges_e": {"C1": -2.07, "H2": -0.28}, "work_function_eV": {"the_layer_alone": 4.92, "with_it": 4.79}, "wavenumbers_cm-1": "1271i 386 564 584 786 1616", "structure_Å": "C1 0.00 0.00 1.75; H2 -0.97 0.76 2.80; Si(l) -1.78 0.43 1.43; Si(l) 0.69 1.16 0.48; Si(l) 0.76 -1.67 1.59"}}, "notes_on_the_results": {"doubts": ["H* moves an atom of the slab or the layer by 0.86 Å, so it doesn't simply lie on the face as that was cut."]}, "run_times": ["a search for a fragment's layers with the learned potential PET-MAD (97 atoms): 3,870 s on 16 vCPUs (AMD EPYC).", "anneals by molecular dynamics, and relaxations with a learned potential, and not DFT (86 atoms): 100 s on one shared H100.", "relaxations with a learned potential, and not DFT (86 atoms): 1 s on one shared H100.", "rev-vdW-DF2 relaxation of a slab in our DFT code, 5 runs (86 atoms): 56 to 267 s each on 16 vCPUs (AMD EPYC, Intel Xeon).", "rev-vdW-DF2 single point on a slab in our DFT code, with a search for lower electronic states, 3 runs (86 to 88 atoms): 22 to 291 s each on 16 vCPUs (AMD EPYC).", "a search for a fragment's poses with the learned potential PET-MAD (88 atoms): 133 s on 16 vCPUs (AMD EPYC).", "a search for a step's saddles with the learned potential PET-MAD (88 atoms): 835 s on 16 vCPUs (Intel Xeon).", "rev-vdW-DF2 search for a saddle and its ends in our DFT code, with the learned potential PET-MAD choosing the steps (88 atoms): 496 s on 16 vCPUs (AMD EPYC).", "r²SCAN+rVV10 single point on a slab in our DFT code, with a search for lower electronic states, 2 runs (86 to 88 atoms): 149 to 412 s each on 16 vCPUs (AMD EPYC, Intel Xeon).", "optB88-vdW single point on a slab in our DFT code, with a search for lower electronic states, 2 runs (86 to 88 atoms): 45 to 48 s each on 16 vCPUs (AMD EPYC).", "RPBE single point on a slab in our DFT code, with a search for lower electronic states, 2 runs (86 to 88 atoms): 43 to 64 s each on 16 vCPUs (AMD EPYC).", "rev-vdW-DF2 force constants of an adsorbate by finite differences in our DFT code (88 atoms): 537 s on 16 vCPUs (Intel Xeon)."]}